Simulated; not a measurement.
{"film": "Ni", "face": "Ni(111)", "precursor": "Ni(acac)2", "co_reactants": ["N2H4"], "abbreviations": {"Hacac": "acetylacetone (enol), C5H8O2", "acac": "acetylacetonate, C5H7O2"}, "about": "A calculated cycle of thermal atomic layer deposition (ALD), in growth on one face of the film itself, so it says nothing of nucleation on another material. Its values are calculated, and use a measurement only where they say so. The precursor and the process may never have been tried, and volatility wasn't calculated. * marks an adsorbed species, (g) a gas and (s) a solid. Formulas show which atoms are joined, and no multiple bonds.", "caveat": "In rev-vdW-DF2's tests of this slab with Cl, CO and an adatom, a finer k-mesh than the energies' moved an energy of adsorption by up to 0.01 eV (0.8%), a wider cell (where the site was the same) by 0.007 eV (0.4%), and more held layers by 0.01 eV (0.6%), where the percentages are of those energies' mean size. r²SCAN+rVV10 makes the clean slab a stronger magnet than rev-vdW-DF2 does (0.81 μB an atom against 0.65), and can stand apart on it: counted from CH₄ and H₂, it puts a C atom 0.48 eV higher, against at most 0.13 on the pure metals without spin.", "series": ["Thermal ALD on Ni(111) with N2H4, in which the metal's precursor changes", "Thermal ALD on Ni(111) from Ni(acac)2, in which the co-reactant changes", "Thermal ALD from Ni(acac)2 and N2H4, in which the film or its face changes"], "conditions": "Ni(acac)2 at 10 Pa for 2 s, then N2H4 at 100 Pa for 10 s, each followed by 5 s in vacuum.", "method": {"slab": "The slab was cut from the crystal at rev-vdW-DF2's lattice (a = 3.497 Å), and is 6.1 Å thick, with its lowest 50% of atoms held. It's a magnet in rev-vdW-DF2, with up to 0.7 μB on an atom, and the learned potentials that proposed its structures take no spin.", "dft": "Plane-wave PAW DFT in our DFT code. Each adsorbed fragment and each step was calculated alone on a slab about 11 to 14 Å wide. Learned potentials proposed poses and paths, and rev-vdW-DF2 gave the structures and the adsorbates' harmonic vibrations. r²SCAN+rVV10, optB88-vdW and RPBE are single points on those. optB88-vdW is close kin to rev-vdW-DF2, so their agreement shows little. RPBE has no dispersion, and can leave a molecule unbound on those structures, which acts as a false barrier to its landing, so its kinetics means little for bulky precursors.", "network": "The steps were listed by rule: the loss of each ligand, the scissions of small fragments, chosen transfers of H and of ligands, and the ways to volatile products. A step outside that list may be faster. A metal complex or silane that any of our cycles doses is taken only in the pose in which it lands, even where a step makes it on the face. Some have a form that is lower by 0.2 to about 2 eV, so such a step can be far too slow. A larger ligand breaks down only by the one or two routes that a rough search with the learned potential PET-MAD found easiest, and takes H in one order. That choice matters: for one Ru precursor, adding other cycles' carbon fragments cut the growth 7 to 600 times, and the precursor's own deposition thousands of times.", "rates": "Harmonic transition-state theory, on the adsorbates' own modes less a saddle's lowest, with those under 50 cm⁻¹ raised to that, and ideal gases with their full entropy. There's no tunnelling, and equivalent paths count once. Diffusion and a molecule's landing in its adsorbed state are assumed to have no barrier. An atom joins or leaves a solid, with no barrier, as a bare adatom. On a flat face a lone one usually lies well above the solid, so the last ligand may leave more easily at a real step or island. A metal atom can also do so with one of the face's O, as at a kink, and in a further run with one halogen. Either can give etching, which may or may not be real. Where DFT's layers of a compound film's own elements, or of Al or Zn, gather into islands, atoms also pass straight between those and the solids, which can speed etching as well as growth, though a step's values are a lone adatom's. Other atoms first have to leave theirs.", "simulation": "Our own mean-field rate equations, with 15 sites a nm² and nothing fitted to measurements, ran from the clean face for up to 100 cycles. Residues can go on building up for thousands, so even a growth that isn't marked as still changing may later fall, or stop. By-products never return, one with a metal, Si or B but no C or H leaves no faster than its vapour pressure in that functional allows (where it isn't also a reactant, and the calculated solids and 100 Pa of O2 can make it up; RPBE's is often many powers of ten above the others', and can give false etching), and the face keeps its structure. In a cycle, residues stay on top and block the face, and a solid that their chemical potentials favour is only noted. The precursor was also run by itself, on the steps that all its cycles on this face share, and once more with its metal's carbides, nitrides, oxides and phosphides free to grow and one atomic layer of the film within reach. Any carbon of its own can also become graphite, with no barrier, in a third such run, and in no other. In those three its own O, and its N except on a nitride, are crowded as its other fragments are. No other solid has a surface of its own, so the model can miss the growth of an oxide that ends a real window. The cycles ended sooner only where they repeated exactly, or were very slow to integrate. Any others are marked as still changing if their deposit varied by over 5% plus 0.005 atoms a nm² in the last 30, unless they swing. A swing's mean can depend on the time steps. Bare foreign adatoms that are under 1e-20 a site name no solid, unless the face also holds islands of them, or bare carbon chains.", "crowding": "A fragment's binding weakens as in DFT's layers of it, or of one with the same two or more atoms other than H, and steeply beyond the densest, which a small cell can make too sharp for a large ligand. Any other, and NH3, is raised by the layer's spreading pressure times its van der Waals footprint, and if it's volatile by at most its binding. Any attraction in DFT's layers is left out, unless single atoms gather into islands. A gas with a calculated vapour pressure counts as volatile above 1e-4 Pa, a sharp switch that can itself start or stop the growth. Only this cycle's own layers lend their curves, so another cycle on this face may crowd the same fragment differently. A molecule that may lie on top of the layer takes almost no room, so one that evaporates slowly can pile up past a layer. A metal complex's saddle is raised as its reactants are, and any other by the mean of its two sides. There are no hydrogen bonds between unlike species, so NH3 and H2O are hindered too much. In 5678 of our rev-vdW-DF2 calculations of a fragment or a saddle in a layer of another, made after this rule was chosen, the mean rise was 0.52 eV, and 0.80 eV by this rule, whose mean error was 0.50 eV (77% of the rises' mean size). 40% of those layers were of O, CO, Cl or F, and 75% on pure metals. A full layer can jam, since a step's products need their whole size in it, which can give a false lack of growth. Growth can be very sensitive to those sizes: making one residue 7% smaller cut one cycle's a hundredfold, and giving fragments that differ only in H their own sizes, in place of one, moved some onsets by over 200 K, in several functionals alike. The model also assumes that H crowds only H, that bare metal atoms crowd only each other, that a co-reactant's own O, N, halogen, Si, B, Al or Zn species crowd only each other (but for O beside a halide or oxide precursor), and that all the rest crowd each other. In DFT's layers those groups do crowd each other. The assumption stands in for a real layer's defects and for reactions on top of it, so the groups' amounts can add up to more than a real face holds. One further run has a single group. Where a layer was calculated in two cells, and its lone fragment binds more strongly in the wider one than in the narrower, that gain is left out, as is any smaller repulsion."}, "checks_against_measurements": ["This model missed our pass mark against published processes (70% of each outcome right, and temperatures within 50 K, better than guessing their median and 75% in order). So did an earlier version, whose cases guided its changes. It ran at its own doses, on flat faces, and is fitted to no case, but wasn't built blind to any. Growth counted, self-limited or not, at any temperature that the paper tried, unless one foreign solid stayed favoured. The figures are rev-vdW-DF2's. Its new cases are too few for a pass. Of 6 processes that grew the metal, it grew it in 3, but all of those are just old cases with one more dose. In 6 that grew an oxide or a nitride, it grew no metal, but nothing else either. For 7 precursors, its temperatures of decomposition were a mean 219 K from the published ones (42% of the absolute temperature; +162 K with its sign), or 120 K (23%; +40 K) if their carbon can become graphite, against 85 K for guessing their median. Many of the published ones are only upper bounds, and one is disputed. On the old cases, which are no test of the changes, it grew the metal in 19 of the 24 that did (RPBE in 4, and rev-vdW-DF2 in 2 if every adsorbate crowds every other), and wrongly in 3 of the 11 that didn't. It was off by 78 K (16%; +58 K) in 18 lowest reported temperatures of growth, against 47 K for guessing, and by 267 K (50%; +255 K) in 8 of decomposition, or 126 K (24%; +37 K) with graphite, against 86 K. Temperatures outside 50 to 650 °C count as those ends, and without graphite 9 of the 15 precursors didn't decompose below 650 °C. Most of the processes that grew the metal burn the ligands of Ru, Rh or Ir, and none confirms the model's growth from a chloride, or of a silicide or an aluminide.", "The model also missed our pass mark on published processes for Co, Cu, Ni, Pt, W and four nitrides, with no silicide or aluminide among them. They were listed beforehand, but the model was then changed after runs on closely related cycles, and a few weren't calculated. In rev-vdW-DF2 it grew the metal in 13 of 15 that did (7 if every adsorbate crowds every other, and 4 in RPBE), though two of those were only a Cu precursor's own decomposition. The count stayed at 13 until more of nitrogen's steps were added, which made it 14, but that came after these results had been seen, so the gain is no test. It grew the metal in just 2 of 12 more that had been set aside as poorer tests. It grew a conducting nitride in 2 of 10 that did, and only from 450 °C. Of 28 that gave an oxide, another nitride or nothing, it wrongly grew the conductor in 11 (4 with that crowding), and nothing in 14. With O₂ or O₃ as the only co-reactant, all 12 processes of Co, Cu, Ni and W really gave oxides, but it gave the metal in 7. It was off by a mean 122 K (23% of the absolute temperature; +89 K with its sign) in 11 lowest reported temperatures of growth, most of all on the nitrides, against 79 K for guessing their median. In 11 temperatures of decomposition, many only bounds and none on Cu or Ni, it was off by 264 K (51%; +264 K), or 135 K (26%; +84 K) with graphite, against 66 K. Those figures count as 650 °C the 2 that didn't grow below that, and the 7 that didn't decompose (1 with graphite).", "Against the tabulated enthalpies of 26 whole reactions of 12 precursors (halides, carbonyls and RuO₄), for each molecule of precursor, the mean absolute error was 1.57 eV (47% of the mean size) in rev-vdW-DF2, 1.59 (47%) in r²SCAN+rVV10, 1.94 (57%) in optB88-vdW and 1.76 (52%) in RPBE. Every one was too far uphill in every method, so the methods' spread doesn't show this error. VASP repeated three of them in all but RPBE, and was a further 0.05 to 0.36 eV uphill (2% to 13% of the error). In rev-vdW-DF2, 93 differences between them of over 0.3 eV (5.1 on average) were 15% off, and 95% had the right sign. So rev-vdW-DF2 missed our pass mark (0.5 eV and 15%). For 3 that burn two precursors' ligands, the mean absolute error was 5.53 eV (8.9% of the mean size) in rev-vdW-DF2, 4.46 (7.1%) in r²SCAN+rVV10, 5.67 (9.1%) in optB88-vdW and 4.88 (7.8%) in RPBE. So rev-vdW-DF2 missed our pass mark (the same).", "Against 15 barriers of small molecules on Ru, Rh, Ir and NiAl, derived from measurements (three are those of functionals that match molecular beams, one of them RPBE), the mean absolute error was 0.41 eV (46% of the mean size) in rev-vdW-DF2, 0.50 (55%) in r²SCAN+rVV10, 0.35 (39%) in optB88-vdW and 0.16 (18%) in RPBE. On average rev-vdW-DF2 put the 7 from the gas 0.56 eV (77%) too low, the 5 splittings on the surface 0.29 eV (31%) too low and the 3 recombinations 0.28 eV (22%) too high. In rev-vdW-DF2, 29 differences between them of over 0.2 eV (0.87 on average) were 58% off, and 86% had the right sign. So rev-vdW-DF2 missed our pass mark (0.2 eV and 25%, with differences under 50% off and 85% right in sign). RPBE met it. Trends between faces are barely tested. No measured case had a halogen, a precursor or a large ligand, or was on Mo or a silicide.", "Against 9 binding energies of H, O and small molecules on Ru, Rh and Ir, derived from measurements, the mean absolute error was 0.33 eV (29% of the mean size) in rev-vdW-DF2, 0.49 (43%) in r²SCAN+rVV10, 0.33 (29%) in optB88-vdW and 0.29 (25%) in RPBE. In rev-vdW-DF2, all of them were too strong. RPBE's error is mostly that of NH₃ and two alkanes, which it binds too weakly or not at all. In rev-vdW-DF2, 7 differences between them of over 0.2 eV (0.61 on average) were 25% off, and 100% had the right sign. So rev-vdW-DF2 missed our pass mark (0.2 eV and 25%, with differences under 50% off and 85% right in sign). Trends between faces are barely tested. No measured case had a halogen, a precursor or a large ligand, or was on Mo or a compound."], "this_network": {"fragments": 61, "steps": {"with a saddle": 97, "with no saddle on their lowest proposed path": 1}, "layers": 17}, "how_steps_are_given": "Each functional's list is the reaction energy and the barrier (electronic, in eV), and log10 of the rate constant per second at 200, 300 and 400 °C. All are for the bare face, and count from reactants that lie apart, so crowding changes them. A rate is the constant times each reactant's coverage, and a landing's is for one site at its dose's pressure. The bonds and the prefactor are rev-vdW-DF2's, and the prefactor goes with the electronic barrier at 300 °C. The lists of fastest steps rank only scissions, chosen transfers and desorption, and not additions or most other reverse steps, which may be faster.", "cycle": {"simulation": "rev-vdW-DF2's at 350 °C", "outcome": "self-limited growth", "its last cycle's balance for each Ni atom, to two figures, without traces but with side reactions, which an endless supply of gas can make huge": "Ni(acac)2(g) + 1500 N2H4(g) → Ni(s) + 1.7 NHNH(g) + 6 HCN(g) + 4 CO(g) + 3100 H2(g) + 1500 N2(g)", "route": "One closed route along that cycle's net flows, for one unit of Ni. Others run beside it, so its net reaction needn't be the balance.", "net": {"reaction": "Ni(acac)2(g) + 3 N2H4(g) → Ni(s) + 6 HCN(g) + 4 CO(g) + 10 H2(g)", "electronic energy, and free energy at 200, 300 and 400 °C with each gas at 1 bar, in eV": {"rev-vdW-DF2": [13.43, -0.2, -2.45, -4.72], "r²SCAN+rVV10": [15.24, 1.6, -0.65, -2.92], "optB88-vdW": [12.67, -0.96, -3.21, -5.48], "RPBE": [11.19, -2.45, -4.7, -6.97]}, "agreement": "The functionals agree on the sign at 300 °C, where they differ by up to 4.05 eV, or 147% of its mean size.", "by_other_methods": {"about": "Enthalpy at 298 K, partly from measurement. The gases and the solid's free atoms are in each method, in Gaussians, with rev-vdW-DF2's vibrations. The atoms condense by their elements' measured enthalpies of sublimation (CRC Handbook, 2000), and a compound forms from its elements in rev-vdW-DF2. It has no spin–orbit coupling, whose lowering of a heavy atom would put deposition further downhill. No rate or simulation uses it. Against the tabulated enthalpies of 12 reductions of gaseous halides and oxides by H₂, the mean absolute error was 0.46 eV (20% of the mean size) in ωB97M-V, 0.55 (23%) in ωB97M(2) and 0.35 (15%) in CCSD(T). So ωB97M-V missed our pass mark (0.5 eV and 15%). On the 26 reactions by which the slabs' methods were checked, the mean absolute error was 0.72 eV (21% of the mean size) in ωB97M-V, 0.85 (25%) in ωB97M(2) and 0.32 (9.4%) in CCSD(T). On the 3 that burn ligands, the mean absolute error was 1.68 eV (2.7% of the mean size) in ωB97M-V, 1.68 (2.7%) in ωB97M(2) and 0.32 (2.1%) in CCSD(T) (on the 1 that gave a value). No scored case had Rh or Ir. The double hybrid ωB97M(2) can break down on Ni and Co complexes: it gives 4.0 eV for Ni(CO)4 → Ni + 4 CO, over twice CCSD(T)'s 1.9. No scored case had Co.", "enthalpy_at_25_°C_eV": {"CCSD(T)": 8.22, "ωB97M-V": 9.2, "ωB97M(2)": 9.07}}}, "doses": [{"dose": "Ni(acac)2", "sum": "Ni(acac)2(g) → Ni(s) + 4 CO(g) + 7 H2(g) + 3 C2*", "steps": [{"step": "Ni(acac)2(g) → Ni(acac)2*", "rev-vdW-DF2": [-2.17, 0.0, 3.7, 3.7, 3.6], "r²SCAN+rVV10": [-2.93, 0.0, 3.7, 3.7, 3.6], "optB88-vdW": [-2.18, 0.0, 3.7, 3.7, 3.6], "RPBE": [1.53, 1.53, -20.2, -17.4, -15.4]}, {"step": "Ni(acac)2* → Ni(CH3C(O)CHC(CH2)O)(acac)* + H*", "rev-vdW-DF2": [-0.3, 0.44, 10.3, 10.9, 11.4], "r²SCAN+rVV10": [-0.62, 0.17, 13.0, 13.1, 13.1], "optB88-vdW": [-0.28, 0.49, 9.8, 10.5, 11.0], "RPBE": [-0.27, 0.43, 10.5, 11.1, 11.5], "bonds_at_the_saddle": "C–H 1.45 Å", "log10_prefactor": 14.8}, {"step": "Ni(CH3C(O)CHC(CH2)O)(acac)* → Ni(acac)* + CH3C(O)CHC(CH2)O*", "rev-vdW-DF2": [0.56, 0.98, 3.1, 5.0, 6.2], "r²SCAN+rVV10": [0.72, 1.06, 2.3, 4.2, 5.6], "optB88-vdW": [0.54, 0.96, 3.4, 5.2, 6.4], "RPBE": [-0.55, 0.63, 6.8, 8.0, 8.8], "bonds_at_the_saddle": "Ni–O 2.53 Å", "log10_prefactor": 13.6}, {"step": "Ni(acac)* → Ni(CH3C(O)CHC(CH2)O)* + H*", "rev-vdW-DF2": [-0.26, 0.46, 8.8, 9.4, 9.8], "r²SCAN+rVV10": [-0.41, 0.36, 9.8, 10.2, 10.5], "optB88-vdW": [-0.16, 0.6, 7.3, 8.1, 8.7], "RPBE": [0.6, 1.32, -0.3, 1.8, 3.3], "bonds_at_the_saddle": "C–H 1.45 Å", "log10_prefactor": 13.4}, {"step": "Ni(CH3C(O)CHC(CH2)O)* → Ni* + CH3C(O)CHC(CH2)O*", "rev-vdW-DF2": [0.57, 0.85, 4.1, 5.7, 6.8], "r²SCAN+rVV10": [0.6, 0.94, 3.2, 4.9, 6.1], "optB88-vdW": [0.65, 0.84, 4.2, 5.8, 6.8], "RPBE": [0.79, 0.92, 3.3, 5.0, 6.2], "bonds_at_the_saddle": "Ni–O 2.52 Å", "log10_prefactor": 13.1}, {"step": "CH3C(O)CHC(CH2)O* → CH2C(O)CHC(CH2)O* + H*", "times": "2", "rev-vdW-DF2": [-0.03, 0.59, 7.7, 8.6, 9.2], "r²SCAN+rVV10": [-0.01, 0.77, 5.8, 7.0, 7.9], "optB88-vdW": [0.06, 0.66, 7.0, 8.0, 8.7], "RPBE": [0.25, 0.73, 6.3, 7.4, 8.2], "bonds_at_the_saddle": "C–H 1.47 Å", "log10_prefactor": 13.8}, {"step": "CH2C(O)CHC(CH2)O* → CH2C(O)CHCO* + CH2*", "times": "2", "rev-vdW-DF2": [0.37, 0.98, 4.1, 5.8, 7.0], "r²SCAN+rVV10": [0.48, 1.06, 3.2, 5.1, 6.4], "optB88-vdW": [0.49, 1.02, 3.7, 5.4, 6.7], "RPBE": [0.43, 0.96, 4.3, 5.9, 7.1], "bonds_at_the_saddle": "C–C 2.04 Å", "log10_prefactor": 14.4}, {"step": "CH2C(O)CHCO* → CH2C(CH)O* + CO*", "times": "2", "rev-vdW-DF2": [-0.39, 0.61, 7.4, 8.5, 9.2], "r²SCAN+rVV10": [-0.12, 0.84, 4.9, 6.4, 7.5], "optB88-vdW": [-0.4, 0.62, 7.3, 8.4, 9.2], "RPBE": [-0.54, 0.52, 8.3, 9.2, 9.9], "bonds_at_the_saddle": "C–C 1.86 Å", "log10_prefactor": 13.8}, {"step": "CH2C(CH)O* → CH2CO* + CH*", "times": "2", "rev-vdW-DF2": [-0.19, 0.53, 8.0, 9.0, 9.7], "r²SCAN+rVV10": [0.01, 0.6, 7.3, 8.4, 9.2], "optB88-vdW": [-0.16, 0.54, 7.9, 8.9, 9.6], "RPBE": [-0.27, 0.49, 8.5, 9.4, 10.0], "bonds_at_the_saddle": "C–C 1.92 Å", "log10_prefactor": 13.7}, {"step": "CH2CO* → CHCO* + H*", "times": "2", "rev-vdW-DF2": [-0.42, 0.43, 10.0, 10.6, 11.0], "r²SCAN+rVV10": [-0.39, 0.49, 9.4, 10.1, 10.6], "optB88-vdW": [-0.33, 0.55, 8.8, 9.6, 10.2], "RPBE": [-0.35, 0.49, 9.4, 10.0, 10.5], "bonds_at_the_saddle": "C–H 1.39 Å", "log10_prefactor": 14.4}, {"step": "CHCO* → CO* + CH*", "times": "2", "rev-vdW-DF2": [-0.83, 0.31, 10.2, 10.8, 11.2], "r²SCAN+rVV10": [-0.58, 0.49, 8.3, 9.2, 9.8], "optB88-vdW": [-0.88, 0.3, 10.3, 10.9, 11.2], "RPBE": [-0.91, 0.24, 10.9, 11.4, 11.7], "bonds_at_the_saddle": "C–C 1.80 Å", "log10_prefactor": 13.5}, {"step": "CO* → CO(g)", "times": "4", "rev-vdW-DF2": [2.01, 2.01, -4.7, -1.1, 1.4], "r²SCAN+rVV10": [2.03, 2.03, -4.9, -1.3, 1.2], "optB88-vdW": [1.93, 1.93, -3.9, -0.4, 2.0], "RPBE": [1.48, 1.48, 1.0, 3.6, 5.4], "log10_prefactor": 16.5}, {"step": "CH2* → CH* + H*", "times": "2", "rev-vdW-DF2": [-0.38, 0.29, 10.8, 11.2, 11.5], "r²SCAN+rVV10": [-0.29, 0.35, 10.0, 10.6, 11.0], "optB88-vdW": [-0.36, 0.31, 10.5, 10.9, 11.3], "RPBE": [-0.33, 0.32, 10.4, 10.9, 11.3], "bonds_at_the_saddle": "C–H 1.67 Å", "log10_prefactor": 13.7}, {"step": "2 CH* → C2H2*", "times": "3", "rev-vdW-DF2": [-0.32, 0.75, 5.0, 6.5, 7.4], "r²SCAN+rVV10": [-0.52, 0.66, 6.0, 7.3, 8.1], "optB88-vdW": [-0.28, 0.78, 4.6, 6.1, 7.2], "RPBE": [-0.31, 0.78, 4.7, 6.2, 7.2], "bonds_at_the_saddle": "C–C 1.90 Å", "log10_prefactor": 13.0}, {"step": "C2H2* → CHC* + H*", "times": "3", "rev-vdW-DF2": [0.31, 1.13, 2.9, 4.8, 6.1], "r²SCAN+rVV10": [0.29, 1.13, 2.9, 4.8, 6.2], "optB88-vdW": [0.34, 1.17, 2.4, 4.4, 5.8], "RPBE": [0.39, 1.24, 1.7, 3.9, 5.3], "bonds_at_the_saddle": "C–H 1.77 Å", "log10_prefactor": 14.7}, {"step": "CHC* → C2* + H*", "times": "3", "rev-vdW-DF2": [0.51, 1.3, 1.0, 3.1, 4.7], "r²SCAN+rVV10": [0.42, 1.28, 1.2, 3.3, 4.8], "optB88-vdW": [0.53, 1.35, 0.4, 2.6, 4.2], "RPBE": [0.57, 1.35, 0.4, 2.7, 4.3], "bonds_at_the_saddle": "C–H 1.46 Å", "log10_prefactor": 14.5}, {"step": "2 H* → H2*, with no saddle by assumption", "times": "7", "note": "Many starts of H2* fell apart as they relaxed on the learned potential PET-MAD, so the simulation lets it split and rejoin with no saddle, beside any path that has one. DFT didn't test that.", "reaction_energy_eV": {"rev-vdW-DF2": 0.82, "r²SCAN+rVV10": 0.85, "optB88-vdW": 0.79, "RPBE": 0.76}}, {"step": "H2* → H2(g)", "times": "7", "rev-vdW-DF2": [0.26, 0.26, 11.8, 12.2, 12.4], "r²SCAN+rVV10": [0.35, 0.35, 10.9, 11.4, 11.7], "optB88-vdW": [0.2, 0.2, 12.5, 12.7, 12.9], "RPBE": [0.0, 0.0, 13.0, 13.1, 13.1], "log10_prefactor": 14.4}, {"step": "Ni* → Ni(s)", "reaction_energy_eV": {"rev-vdW-DF2": -1.17, "r²SCAN+rVV10": -1.26, "optB88-vdW": -1.11, "RPBE": -1.05}}]}, {"dose": "N2H4", "sum": "3 N2H4(g) + 3 C2* → 6 HCN(g) + 3 H2(g)", "steps": [{"step": "N2H4(g) → N2H4*", "times": "3", "rev-vdW-DF2": [-1.29, 0.0, 5.2, 5.1, 5.1], "r²SCAN+rVV10": [-1.46, 0.0, 5.2, 5.1, 5.1], "optB88-vdW": [-1.28, 0.0, 5.2, 5.1, 5.1], "RPBE": [-0.39, 0.0, 4.5, 4.0, 3.7]}, {"step": "N2H4* → 2 NH2*", "times": "3", "rev-vdW-DF2": [-1.44, 0.54, 9.0, 9.8, 10.4], "r²SCAN+rVV10": [-1.59, 0.63, 8.0, 9.0, 9.7], "optB88-vdW": [-1.46, 0.48, 9.6, 10.3, 10.9], "RPBE": [-1.36, 0.51, 9.3, 10.1, 10.7], "bonds_at_the_saddle": "N–N 2.11 Å", "log10_prefactor": 14.5}, {"step": "NH2* → NH* + H*", "times": "6", "rev-vdW-DF2": [-0.38, 0.74, 7.2, 8.2, 9.0], "r²SCAN+rVV10": [-0.31, 0.8, 6.5, 7.7, 8.5], "optB88-vdW": [-0.32, 0.82, 6.3, 7.5, 8.3], "RPBE": [-0.23, 0.87, 5.7, 7.0, 8.0], "bonds_at_the_saddle": "N–H 1.36 Å", "log10_prefactor": 14.7}, {"step": "NH* → H* + N*", "times": "6", "rev-vdW-DF2": [0.29, 1.37, 0.8, 3.1, 4.7], "r²SCAN+rVV10": [0.36, 1.47, -0.3, 2.2, 3.9], "optB88-vdW": [0.32, 1.43, 0.2, 2.6, 4.3], "RPBE": [0.35, 1.4, 0.5, 2.8, 4.4], "bonds_at_the_saddle": "N–H 1.39 Å", "log10_prefactor": 15.1}, {"step": "C2* + H* → CHC*", "times": "3", "rev-vdW-DF2": [-0.51, 0.79, 5.5, 6.9, 7.9], "r²SCAN+rVV10": [-0.42, 0.86, 4.7, 6.3, 7.4], "optB88-vdW": [-0.53, 0.82, 5.1, 6.6, 7.6], "RPBE": [-0.57, 0.78, 5.6, 7.0, 7.9], "bonds_at_the_saddle": "C–H 1.46 Å", "log10_prefactor": 13.8}, {"step": "CHC* → CH* + C*", "times": "3", "rev-vdW-DF2": [0.44, 1.3, -0.6, 1.7, 3.4], "r²SCAN+rVV10": [0.66, 1.51, -2.8, -0.1, 1.8], "optB88-vdW": [0.42, 1.31, -0.7, 1.6, 3.3], "RPBE": [0.5, 1.35, -1.1, 1.3, 3.1], "bonds_at_the_saddle": "C–C 1.96 Å", "log10_prefactor": 13.2}, {"step": "CH* → C* + H*", "times": "3", "rev-vdW-DF2": [0.43, 1.3, 0.7, 3.0, 4.5], "r²SCAN+rVV10": [0.42, 1.27, 1.0, 3.2, 4.7], "optB88-vdW": [0.48, 1.36, 0.1, 2.5, 4.1], "RPBE": [0.58, 1.43, -0.7, 1.8, 3.5], "bonds_at_the_saddle": "C–H 1.73 Å", "log10_prefactor": 14.4}, {"step": "C* + N* → CN*", "times": "6", "rev-vdW-DF2": [-0.42, 1.44, -1.7, 1.0, 2.8], "r²SCAN+rVV10": [-0.78, 1.46, -1.9, 0.7, 2.6], "optB88-vdW": [-0.45, 1.45, -1.8, 0.9, 2.7], "RPBE": [-0.55, 1.4, -1.2, 1.3, 3.1], "bonds_at_the_saddle": "C–N 1.88 Å", "log10_prefactor": 13.6}, {"step": "CN* + H* → HCN*", "times": "6", "rev-vdW-DF2": [-0.07, 1.0, 3.3, 5.2, 6.5], "r²SCAN+rVV10": [0.06, 1.1, 2.3, 4.3, 5.7], "optB88-vdW": [-0.07, 1.02, 3.1, 5.0, 6.3], "RPBE": [-0.09, 1.0, 3.3, 5.2, 6.5], "bonds_at_the_saddle": "C–H 1.66 Å", "log10_prefactor": 13.9}, {"step": "HCN* → HCN(g)", "times": "6", "rev-vdW-DF2": [1.7, 1.7, -0.9, 2.2, 4.3], "r²SCAN+rVV10": [1.92, 1.92, -3.2, 0.3, 2.7], "optB88-vdW": [1.55, 1.55, 0.7, 3.5, 5.4], "RPBE": [0.83, 0.83, 8.3, 9.8, 10.8], "log10_prefactor": 17.1}, {"step": "2 H* → H2*, with no saddle by assumption", "times": "3", "values": "as above"}, {"step": "H2* → H2(g)", "times": "3", "values": "as above"}]}]}, "competing_reactions": {"fastest_steps_of_each_reactant_and_ligand": {"Ni(acac)2*": [{"step": "Ni(acac)2* → Ni(CH3C(O)CHC(CH2)O)(acac)* + H*", "values": "as above"}, {"step": "Ni(acac)2* → Ni(acac)* + acac*", "note": "Its lowest proposed path only rose, with no saddle, so the barrier is a lower bound for that path.", "rev-vdW-DF2": [0.31, 0.6, 7.4, 8.6, 9.4], "r²SCAN+rVV10": [0.21, 0.39, 9.7, 10.5, 11.1], "optB88-vdW": [0.26, 0.52, 8.3, 9.3, 10.0], "RPBE": [-0.87, 0.25, 11.2, 11.7, 12.1], "log10_prefactor": 13.9}, {"step": "Ni(acac)2* + H* → Ni(acac)* + Hacac*", "note": "Its top is the highest of several saddles.", "rev-vdW-DF2": [0.78, 1.18, 0.7, 3.1, 4.9], "r²SCAN+rVV10": [0.92, 1.28, -0.3, 2.3, 4.2], "optB88-vdW": [0.71, 1.09, 1.6, 3.9, 5.5], "RPBE": [-0.58, 0.56, 7.3, 8.6, 9.5], "bonds_at_the_saddle": "Ni–O 2.45 Å, O–H 0.99 Å", "log10_prefactor": 13.6}, {"step": "Ni(acac)2* → Ni(acac)2(g)", "rev-vdW-DF2": [2.17, 2.17, -2.7, 1.5, 4.3], "r²SCAN+rVV10": [2.93, 2.93, -10.7, -5.2, -1.3], "optB88-vdW": [2.18, 2.18, -2.7, 1.4, 4.3], "RPBE": [-1.53, 0.0, 13.0, 13.1, 13.1], "log10_prefactor": 20.6}], "N2H4*": [{"step": "N2H4* → 2 NH2*", "values": "as above"}, {"step": "acac* + N2H4* → Hacac* + NH2NH*", "rev-vdW-DF2": [-0.05, 0.46, 8.5, 9.2, 9.6], "r²SCAN+rVV10": [0.07, 0.59, 7.2, 8.1, 8.7], "optB88-vdW": [-0.03, 0.42, 8.9, 9.5, 9.9], "RPBE": [-0.08, 0.55, 7.5, 8.4, 8.9], "bonds_at_the_saddle": "N–H 1.51 Å, O–H 1.10 Å", "log10_prefactor": 13.2}, {"step": "N2H4* → NH2NH* + H*", "rev-vdW-DF2": [-0.51, 0.92, 6.0, 7.3, 8.2], "r²SCAN+rVV10": [-0.64, 1.0, 5.1, 6.6, 7.6], "optB88-vdW": [-0.47, 0.96, 5.5, 6.9, 7.9], "RPBE": [-0.36, 0.99, 5.2, 6.6, 7.7], "bonds_at_the_saddle": "N–H 1.57 Å", "log10_prefactor": 15.4}, {"step": "N2H4* → N2H4(g)", "rev-vdW-DF2": [1.29, 1.29, 4.2, 6.4, 7.9], "r²SCAN+rVV10": [1.46, 1.46, 2.3, 4.8, 6.6], "optB88-vdW": [1.28, 1.28, 4.3, 6.5, 8.0], "RPBE": [0.39, 0.39, 13.0, 13.1, 13.1], "log10_prefactor": 17.7}], "acac*": [{"step": "acac* + N2H4* → Hacac* + NH2NH*", "values": "as above"}, {"step": "acac* → CH3C(O)CHC(CH2)O* + H*", "rev-vdW-DF2": [-0.05, 0.72, 7.3, 8.4, 9.2], "r²SCAN+rVV10": [-0.11, 0.85, 5.8, 7.2, 8.2], "optB88-vdW": [0.0, 0.74, 7.0, 8.2, 9.0], "RPBE": [0.05, 0.65, 7.9, 8.9, 9.7], "bonds_at_the_saddle": "C–H 1.47 Å", "log10_prefactor": 14.7}]}, "the_precursor_alone": {"about": "One dose and purge of the precursor on the clean face at 400 °C, in rev-vdW-DF2's simulation.", "gases_given_off_less_taken_up_per_nm2": {"H2(g)": 11, "CO(g)": 6.3, "Ni(acac)2(g)": -1.6, "CH2CO(g)": 0.056}, "left_on_each_nm2": {"C2*": 4.7, "C*": 0.093}, "one_of_its_routes": "Ni(acac)2(g) → Ni(s) + 4 CO(g) + 7 H2(g) + 3 C2*", "steps": [{"step": "Ni(acac)2(g) → Ni(acac)2*", "values": "as above"}, {"step": "Ni(acac)2* → Ni(CH3C(O)CHC(CH2)O)(acac)* + H*", "values": "as above"}, {"step": "Ni(CH3C(O)CHC(CH2)O)(acac)* → Ni(acac)* + CH3C(O)CHC(CH2)O*", "values": "as above"}, {"step": "Ni(acac)* → Ni(CH3C(O)CHC(CH2)O)* + H*", "values": "as above"}, {"step": "Ni(CH3C(O)CHC(CH2)O)* → Ni* + CH3C(O)CHC(CH2)O*", "values": "as above"}, {"step": "CH3C(O)CHC(CH2)O* → CH2C(O)CHC(CH2)O* + H*", "times": "2", "values": "as above"}, {"step": "CH2C(O)CHC(CH2)O* → CH2C(O)CHCO* + CH2*", "times": "2", "values": "as above"}, {"step": "CH2C(O)CHCO* → CH2C(CH)O* + CO*", "times": "2", "values": "as above"}, {"step": "CH2C(CH)O* → CH2CO* + CH*", "times": "2", "values": "as above"}, {"step": "CH2CO* → CHCO* + H*", "times": "2", "values": "as above"}, {"step": "CHCO* → CO* + CH*", "times": "2", "values": "as above"}, {"step": "CO* → CO(g)", "times": "4", "values": "as above"}, {"step": "CH2* → CH* + H*", "times": "2", "values": "as above"}, {"step": "2 CH* → C2H2*", "times": "3", "values": "as above"}, {"step": "C2H2* → CHC* + H*", "times": "3", "values": "as above"}, {"step": "CHC* → C2* + H*", "times": "3", "values": "as above"}, {"step": "2 H* → H2*, with no saddle by assumption", "times": "7", "values": "as above"}, {"step": "H2* → H2(g)", "times": "7", "values": "as above"}, {"step": "Ni* → Ni(s)", "values": "as above"}]}, "by_thermodynamics": {"about": "Each reactant's most favourable overall reaction by itself or with the film, whatever its rate, among the calculated solids and this network's gases, by rev-vdW-DF2's free energy at 300 °C.", "Ni(acac)2": {"reaction": "Ni(acac)2(g) → Ni(s) + 9/2 C(s) + 2 CO2(g) + 7/2 CH4(g)", "electronic energy, and free energy at 200, 300 and 400 °C with each gas at 1 bar, in eV": {"rev-vdW-DF2": [-2.75, -5.83, -6.41, -6.97], "r²SCAN+rVV10": [-2.54, -5.63, -6.2, -6.77], "optB88-vdW": [-2.71, -5.79, -6.37, -6.93], "RPBE": [-3.05, -6.14, -6.71, -7.27]}, "agreement": "The functionals agree on the sign at 300 °C, where they differ by up to 0.51 eV, or 8% of its mean size."}, "N2H4": {"reaction": "N2H4(g) → 2 H2(g) + N2(g)", "electronic energy, and free energy at 200, 300 and 400 °C with each gas at 1 bar, in eV": {"rev-vdW-DF2": [-0.21, -1.88, -2.13, -2.38], "r²SCAN+rVV10": [-0.06, -1.73, -1.98, -2.23], "optB88-vdW": [-0.34, -2.0, -2.25, -2.51], "RPBE": [-0.4, -2.07, -2.32, -2.57]}, "agreement": "The functionals agree on the sign at 300 °C, where they differ by up to 0.34 eV, or 16% of its mean size."}}, "decomposition_in_the_gas": {"method": "Single points in Gaussian bases in our DFT code, on PBE0-D3(BJ) structures, for the single steps that a search with the learned potential OrbMol-v2 found likeliest. Saddles have transition-state theory's rates, and bonds that break without one a ceiling, from rejoining at every collision. The rates are for 10 Pa of the vapour in 100 Pa of N2, and are forward ones alone, so less is lost where the products rejoin. Surfaces, chains and routes of several steps aren't counted, and can be far faster. Against 5 measured rates of silanes' and aluminium alkyls' eliminations at high pressure, the rates were off by a mean factor of 18.1 in ωB97M-V, 19.8 in PBE0-D3(BJ) and 86.0 in r²SCAN-D4. As free-energy barriers, in ωB97M-V, 8 differences between them of over 0.2 eV (0.68 on average) were 29% off, and 100% had the right sign. So ωB97M-V missed our pass mark (tenfold, with differences under 50% off and 85% right in sign). No transition metal's rate was checked, nor the slowing at low pressure. These rates aren't in the simulation.", "Ni(acac)2": {"fastest_at_400_°C": "Ni(acac)2 → Ni(acac)(CH3) + CH3C(O)CHCO", "doubts": ["Some of these results are doubtful; see the notes after them."], "log10 of a ceiling on the calculated channels' forward rate per second at 200, 300 and 400 °C": {"ωB97M-V": [-10.2, -6.0, -3.0], "PBE0-D3(BJ)": [-9.4, -5.3, -2.4], "r²SCAN-D4": [-10.0, -4.3, -0.3], "ωB97M(2)": [-12.4, -6.2, -1.9], "CCSD(T)": [-10.5, -4.7, -0.6]}, "notes_on_the_results": {"doubts": ["The fastest channel, Ni(acac)2 → Ni(acac)(CH3) + CH3C(O)CHCO, needs a change of spin, so its real rate may be lower by many powers of ten.", "ωB97M-V's barrier of Ni(acac)2 → Ni(acac)(CH3) + CH3C(O)CHCO is 31 kJ/mol above CCSD(T)'s 192 (both electronic), so the main value is unsure."]}}, "N2H4": {"fastest_at_400_°C": "N2H4 → 2 NH2", "doubts": ["The total lacks N2H4 → NHNH + H2, which has no rate but may be faster."], "log10 of a ceiling on the calculated channels' forward rate per second at 200, 300 and 400 °C": {"ωB97M-V": [-16.7, -11.6, -8.0], "PBE0-D3(BJ)": [-16.1, -11.1, -7.6], "r²SCAN-D4": [-13.5, -9.0, -5.9], "ωB97M(2)": [-16.8, -11.7, -8.1], "CCSD(T)": [-15.6, -10.7, -7.3]}}}}, "simulated_growth": {"about": "Simulated every 25 °C. Growth is the metal's atoms a nm² in the last cycle, and counts from 0.15. It's unlimited, as in chemical vapour deposition, if it's over 30 or if a dose of the precursor by itself still deposits over a quarter as much after 200 to 1,900 s of it, on the shared steps, which lack any traps or routes that this cycle's add. That deposit may then still be changing, by tenfold or more. What one reactant deposits otherwise is named at about that share, and etching is a net loss of the metal. Such rates assume an endless supply of gas. Self-limited growth needn't be saturated, since the cycle may clear the residues that stop a reactant by itself. A window is where growth is self-limited, the metal's share of the deposit is within 9 at.% of the film's, the precursor doesn't go on depositing with its residues, and no foreign solid is named. One is named only if it's favoured at the end of every dose (in unlimited growth, of the precursor's), among the elements and the incomplete set of compounds, nearly all binary, that were calculated. The face also has to hold over one atom a nm² of each of its foreign elements, even if only in whole ligands, so a solid may be favoured within a window too. Of several, the one that gains most for each of its atoms is named, though another may be more stable. All four functionals put every checked deposition from a halide, a carbonyl or RuO4 too far uphill, by about half of its enthalpy's mean size, so a lack of growth, or etching, may be false even where they agree.", "doubt": "With no Hubbard U, rev-vdW-DF2 forms NiO from its elements with a static energy of -1.50 eV, 40% less in size than r²SCAN+rVV10's -2.51, so it may miss an oxide. The precursor's carbon has no sink in the model's main runs, so any that stays shuts the face, and limits the growth by assumption. A lack of deposition by the precursor alone, or a window's upper end, is therefore no sign that it's stable. In the other limit, if its carbon can also become graphite with no barrier, which may be too easy, the precursor alone first goes on depositing at 225 °C in rev-vdW-DF2. Only bare C atoms and chains become graphite, so any other fragments can jam the face, and delay that by over 100 K. Near or below the simulated amounts of N*, DFT's layers rebuild the face or react, so their saturation is unsure, and a real face may go on reacting.", "rev-vdW-DF2": {"outcomes": {"50 to 200 °C": "no growth of Ni, with solid C favoured", "225 °C": "self-limited growth, with solid C favoured", "250 to 275 °C": "self-limited growth, with solid Ni3N (which is unstable to its elements at 300 °C, and so stands for an impure film) favoured", "300 to 650 °C": "self-limited growth"}, "°C": [100, 150, 200, 250, 300, 350, 400], "Ni in a cycle": [0, 0, 0.054, 1.2, 1.6, 1.7, 2.0], "Ni from the precursor alone, with no sink for its carbon": [0, 0, 0, 0, 0, 0, 0], "Ni from the precursor alone, if its residues can form solids, and its carbon graphite, with no barrier": [0, 0, 0.069, 2.1, 30, 280, 1900], "C left in broken ligands by its first dose": [9.5, 9.5, 9.4, 9.0, 9.5, 9.5, 9.5], "at_200_°C_where_the_cycles_give_no_growth": {"left_on_each_nm2": {"N*": 9.3, "CO*": 3.9, "CHC*": 2.2, "C2*": 0.18}, "most_limiting_step": "None was confirmed. Making CO* → CO(g) ten times faster both ways raises the growth a few cycles later from 0.054 to 0.096, the most of 27 tried that pile up no residue, but that gain fades. Over the last 20 of 200 more cycles the mean growth is 0.069 with that haste, and 0.054 without. No other step was followed so long."}}, "r²SCAN+rVV10": {"outcomes": {"50 to 250 °C": "no growth of Ni, with solid C favoured", "275 °C": "self-limited growth, with solid C favoured", "300 to 650 °C": "self-limited growth"}, "°C": [100, 150, 200, 250, 300, 350, 400], "Ni in a cycle": [0, 0, 0, 0.14, 1.6, 1.6, 1.7], "Ni from the precursor alone, with no sink for its carbon": [0, 0, 0, 0, 0, 0, 0], "Ni from the precursor alone, if its residues can form solids, and its carbon graphite, with no barrier": [0, 0.014, 0.41, 8.4, 110, 990, 6300], "C left in broken ligands by its first dose": [8.1, 9.5, 9.5, 9.5, 9.5, 9.5, 9.5], "at_250_°C_where_the_cycles_give_no_growth": {"left_on_each_nm2": {"N*": 8.8, "CHC*": 2.4, "C2*": 1.8, "CN*": 0.4}, "most_limiting_step": "C* + N* → CN*, in the dose and purge of N2H4. Its barrier on the bare face is 1.46 eV. Made ten times faster both ways, it raises the growth a few cycles later from 0.14 to 0.89, the most of 33 tried that pile up no residue. Over the last 20 of 200 more cycles the mean growth is 0.89 with that haste, and 0.14 without."}}, "optB88-vdW": {"outcomes": {"50 to 200 °C": "no growth of Ni, with solid C favoured", "225 °C": "self-limited growth, with solid C favoured", "250 to 275 °C": "self-limited growth, with solid Ni3N (which is unstable to its elements at 300 °C, and so stands for an impure film) favoured", "300 to 650 °C": "self-limited growth"}, "°C": [100, 150, 200, 250, 300, 350, 400], "Ni in a cycle": [0, 0, 0.14, 1.7, 1.9, 2.0, 2.3], "Ni from the precursor alone, with no sink for its carbon": [0, 0, 0, 0, 0, 0, 0], "Ni from the precursor alone, if its residues can form solids, and its carbon graphite, with no barrier": [0, 0.018, 0.35, 8.0, 100, 850, 5300], "C left in broken ligands by its first dose": [9.7, 9.5, 9.4, 9.4, 9.5, 9.5, 9.5], "at_200_°C_where_the_cycles_give_no_growth": {"left_on_each_nm2": {"N*": 9.4, "CHC*": 2.9, "CO*": 1.6, "C2*": 0.4}}}, "RPBE": {"outcomes": {"50 to 650 °C": "no growth of Ni"}, "°C": [100, 150, 200, 250, 300, 350, 400], "Ni in a cycle": [0, 0, 0, 0, 0, 0, 0], "Ni from the precursor alone, with no sink for its carbon": [0, 0, 0, 0, 0, 0, 0], "Ni from the precursor alone, if its residues can form solids, and its carbon graphite, with no barrier": [0, 0, 0, 0, 0, 0, 0], "C left in broken ligands by its first dose": [0, 0, 0, 0, 0, 0, 0], "at_400_°C_where_the_cycles_give_no_growth": {"left_on_each_nm2": {"N*": 1.8}}}, "rev-vdW-DF2, if every adsorbate crowds every other": {"50 to 125 °C": "no growth of Ni, with solid C favoured", "150 to 250 °C": "no growth of Ni, with solid Ni3N (which is unstable to its elements at 300 °C, and so stands for an impure film) favoured", "275 to 325 °C": "self-limited growth, with solid Ni3N (which is unstable to its elements at 300 °C, and so stands for an impure film) favoured", "350 to 650 °C": "self-limited growth"}}, "one_simulated_cycle": {"about": "Cycle 3 of rev-vdW-DF2's simulation at 350 °C, on each nm². Only the largest amounts are given.", "doses": [{"dose": "Ni(acac)2", "gases_given_off_less_taken_up": {"H2(g)": 11, "CO(g)": 6.8, "Ni(acac)2(g)": -1.7, "HCN(g)": 1.3, "CH2CO(g)": 0.074, "N2(g)": 0.072}, "left_after_its_purge": {"C2*": 3.9, "N*": 2.0, "CN*": 0.98, "C*": 0.063}}, {"dose": "N2H4", "gases_given_off_less_taken_up": {"H2(g)": 5200, "N2H4(g)": -2600, "N2(g)": 2600, "HCN(g)": 8.9, "NHNH(g)": 2.9, "NH3(g)": 0.065}, "left_after_its_purge": {"N*": 4.5}}]}, "simulated_window_up_to_400_°C": {"rev-vdW-DF2": "300 to 400 °C", "r²SCAN+rVV10": "300 to 400 °C", "optB88-vdW": "300 to 400 °C", "RPBE": "none", "agreement": "The functionals disagree on whether there is one.", "rev-vdW-DF2, if every adsorbate crowds every other": "350 to 400 °C", "what the precursor's own deposition leaves of each window if its carbon can also become graphite with no barrier": {"rev-vdW-DF2": "none", "r²SCAN+rVV10": "none", "optB88-vdW": "none"}, "caveat": "Within rev-vdW-DF2's window, a long dose of the precursor by itself favours solid C. It might go on decomposing on that solid, which the model can't show, so a real window may end far lower.", "solids_within_a_cycle": "At 350 °C rev-vdW-DF2 favours solid C after Ni(acac)2, by 0.96 eV an atom; and Ni3N (which is unstable to its elements at 300 °C, and so stands for an impure film) after N2H4, by 0.10 eV an atom. The model keeps such atoms on top, for another dose to remove, so a real film may be less pure, or that solid.", "self-limited growth, without the window's other conditions": {"rev-vdW-DF2": "225 to 400 °C", "r²SCAN+rVV10": "275 to 400 °C", "optB88-vdW": "225 to 400 °C", "RPBE": "none"}}}